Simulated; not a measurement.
{"formula": "Na2Mn2OSe2", "space_group": "I4/mmm", "property": "relaxed structure and formation energy", "method": {"name": "r²SCAN", "program": "dft", "known_error": "On compounds other than oxides and halides in our tests, it missed measured formation enthalpies by 0.06 eV per atom and volumes by 1.6% on average. Its competing phases and elements may have used any of our builds. Put on one zero, their energies agreed within 0.13 meV per atom in nine of ten, but about one magnetic run in fifty ended in another state."}, "notes": ["A learned potential took the relaxation's first steps, and DFT finished it. No distortion of lower symmetry was looked for, except any that an order of spins or orbitals brings, so the crystal may be unstable against one.", "The hull is built from a list of measured and predicted phases of these elements, in the same method. Most of those were relaxed by a learned potential and then loosely by DFT, which in a few left the potential's cell as it was.", "In our tests the cohesive energies of 22 transition metals missed by 0.4 eV per atom on average, and a compound carries its elements' errors in proportion.", "Our list of phases has no other structure of this formula, so none was compared.", "r²SCAN can choose the wrong magnetic order, or give one to a crystal that really has none."], "caution": "Some of these results are doubtful; see the notes after them.", "values": {"formation_energy_eV_per_atom": -1.387, "energy_above_hull_meV_per_atom": 9, "cohesive_energy_eV_per_atom": 3.75, "band_gap_eV": 1.49, "gap_is_direct": false, "least_direct_gap_eV": 1.95, "density_g_per_cm3": 4.25, "volume_Å3_per_atom": 18.39, "magnetic_order": "antiferromagnetic", "kind_of_order_is_decided_in_this_method": true, "net_moment_μB_per_formula_unit": 0.0, "dimensions_of_bonding": 3, "is_polar": false, "nearest_neighbours_Å": {"Mn–O": 2.08, "Na–O": 2.54, "Mn–Se": 2.82}, "neighbours": {"Na": "1 O at 2.54 Å and 5 Se (1 at 2.97 and 4 at 3.02 Å) [NaOSe₅ octahedron, angles 78 to 102°]", "Mn": "2 O at 2.08 Å (180° apart), 4 Se at 2.82 Å and 4 Mn at 2.95 Å [MnO₂Se₄ octahedron, angles 84 to 96°]", "O": "4 Mn at 2.08 Å and 2 Na at 2.54 Å", "Se": "4 Mn at 2.82 Å and 5 Na (1 at 2.97 and 4 at 3.02 Å)"}, "shortest_distances_of_other_pairs_Å": {"Na–Mn": 3.29, "Na–Na": 3.75}, "lowest_mixture_of_other_formulas": [{"formula": "Na2MnSe2", "space_group": "Ibam", "share_of_atoms": 0.714, "formation_energy_eV_per_atom": -1.19, "structure_is_by_analogy": true}, {"formula": "MnO", "space_group": "I-4m2", "share_of_atoms": 0.286, "formation_energy_eV_per_atom": -1.911, "structure_is_from": "our own calculations"}], "energy_above_that_mixture_meV_per_atom": 9}, "structure": {"cell": {"a": 4.169, "c": 14.813}, "sites": [["Na", "4e", 0, 0, 0.1718], ["Mn", "4c", 0, 0.5, 0], ["O", "2a", 0, 0, 0], ["Se", "4e", 0, 0, 0.3723]], "relaxed_in": "r²SCAN", "before_relaxation": {"source": "a calculated one from the Alexandria database", "space_group": "I4/mmm", "cell": {"a": 4.303, "c": 14.84}, "sites": [["Na", "4e", 0, 0, 0.1713], ["Mn", "4c", 0, 0.5, 0], ["O", "2a", 0, 0, 0], ["Se", "4e", 0, 0, 0.3724]]}}, "notes_on_the_results": {"notes": ["Through its 1 O and 5 Se, Na shares faces with 4 Mn, edges with 8 Na, and corners with 5 Na (Na–O/Se–Na 155 to 180°) and 12 Mn. Through its 2 O and 4 Se, Mn shares faces with 4 Na and 4 Mn, edges with 2 Mn, and corners with 12 Na and 2 Mn (Mn–O–Mn 180°).", "The formation energy is relative to bcc Na, antiferromagnetic δ-Mn (lower in r²SCAN than its usual form), O₂ molecules and trigonal Se.", "The MnO in the mixture lies 37 meV per atom below its usual form, which is in space group Fm-3m (COD 9006658).", "The band gap is indirect, from a point near k = (0.49, 0.21, 0.25) to Γ. The least direct gap lies at a point near k = (0.51, 0.15, 0). Here k is in the reciprocal axes of the conventional cell.", "Without a U, the gap in r²SCAN of a compound with moments on an open d shell can be several times too narrow."]}, "run_times": {"relaxation_and_ground_state": ["The learned potential PET-OMat, first guess at the structure, which DFT may not use (7 atoms): 8 s on 4 vCPUs (AMD EPYC).", "r²SCAN single point, 12 runs (spin-polarised): from 8 s (7 atoms, 64 k-points) to 30 s (7 atoms, 400 k-points) on 4 vCPUs, summing to 3.1 min.", "r²SCAN single point, 2 runs (28 atoms, 50 k-points, spin-polarised, light settings): 12 to 13 s each on 16 vCPUs (AMD EPYC).", "r²SCAN relaxation, 2 runs (7 atoms, spin-polarised): 15 s (64 k-points, 5 steps) and 29 s (147 k-points, 6 steps) on 4 vCPUs.", "r²SCAN single point with band energies, 2 runs (7 atoms, 400 k-points, spin-polarised): 10 s (bands at 91 k-points) and 12 s (bands at 59 k-points) on 16 vCPUs (AMD EPYC).", "r²SCAN single point with band energies (7 atoms, 400 k-points, bands at 30 k-points, spin-polarised): 33 s on 4 vCPUs (AMD EPYC).", "Together these used 31 vCPU-minutes."]}}